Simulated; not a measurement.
{"subject": "A step of wet etching: the In–O bond of [In(OH)₃–OSi(OH)₃]⁻, attacked in water by F⁻, with 3 further water molecules", "context": "The cluster is a free molecule that stands for one site of a silicate of In, with no lattice to hold it. A metal starts with at most four neighbours here, fewer than it has in many solids, and so may react far more easily than its film. Its levels include its uptake of water, which is taken to be fast, so they aren't like for like with a nonmetal's. It can take up only the case's own few waters, which it shares with any second metal, so it may still have too few. The etchant is met in ammonium fluoride and buffered HF. Clusters and etchants are crossed systematically, so this needn't be a workable etch, and one step's rate isn't a film's etch rate.", "cluster_smiles": "O[Si](O)(O)[O:2][In-:1]([OH])([OH])[OH]", "etchant_smiles": "[F-:3]", "numbered_atoms": "1 is the centre, 2 leaves it, and 3 or an atom like it attacks. Protons on N, O, S and halogens are free to move, so the names are of the starting forms.", "total_charge": -2, "method": {"search": "A learned potential (OrbMol-v2), with a correction for the solvent that we fitted to DFT, searched at random for the complexes, intermediates and saddles, with protons passing directly or by way of the other molecules. It kept only paths on which the named etchant breaks the named bond, though a water may bind the centre too, and which leave the cluster's other bonds whole. So an attack by another of the molecules, on another bond or on a capping group may be faster. It also left out structures with a further bridge to a metal, which can be much lower. Most of that search ran on a quicker network that we taught to copy the potential, which then refined the lowest. A second search tried more of the waters on each metal, and other ways of sharing them and their protons, at the minima and saddles of the likelier paths, and a third did so again at those that then seemed to decide the barrier. DFT converged those that seemed clearly lower, and ωB97M-V chose among them. B3LYP-D4 binds each of a metal's ligands about 10 kJ/mol more weakly than ωB97M-V. That, and its liking for H₃O⁺, were then allowed for in choosing those forms, the paths and the side wells. All structures are closed shells, so no path by way of radicals, or of the solid's own electrons and holes, was searched.", "structures_and_vibrations": "B3LYP-D4 in PySCF, in a C-PCM continuum of water with SMD's radii (but at least 2 Å for metals), then converged the lowest candidates, followed each saddle downhill to both its ends by relaxations in short steps, and gave the vibrations, by differences of its forces. Its basis is def2-SVP on H to F, and def2-TZVP on heavier atoms without the main groups' f functions, with diffuse functions on N, chalcogens and halogens. Every structure, vibration and energy here is from DFT or beyond. ", "energies": "Final energies are single points by PySCF, in the def2-TZVPD basis with density fitting, in SMD's continuum of water at 25 °C, with SMD18's radii for Br and I and at least 2 Å for each metal. Elements past Kr have def2's scalar-relativistic core potentials, and there is no other relativity, no spin–orbit coupling and no counterpoise correction. The second continuum is C-PCM, with 1.2 times the van der Waals radii (1.32 Å for H, and at least 2.4 Å for metals) and no surface tensions. The values in a vacuum are on the same structures. There most ions with two or more negative charges don't bind their last electrons, which only the basis holds in. CCSD(T) is a composite estimate of its basis limit in a vacuum, with ωB97M-V's solvation energy added: Hartree–Fock in quadruple zeta, MP2's correlation extrapolated from triple and quadruple zeta (both by PySCF), and Psi4's DLPNO-CCSD(T) less its local MP2 in triple zeta, with its normal cut-offs, but for a tight one on pairs and looser ones on triples. The bases are jun-cc-pV(n+d)Z for H, B to F and Al to Cl, cc-pwCVnZ for the d block, and aug-cc-pwCVnZ less its highest diffuse shell for the heavier p block, with core potentials from Cu on. The d block's outer cores and the heavier p block's d shells are correlated, and other cores are frozen. On 14 small reactions of ours, the local approximation was 0.014 eV (0.6% of their mean size) from canonical CCSD(T) on average, and at most 0.04 eV (3%), and bound every complex a little too weakly.", "charges_and_bond_orders": "Charges, Wiberg's bond orders (both in intrinsic atomic orbitals) and frontier levels are ωB97M-V's in SMD. Atoms are numbered by their lines in that point's own structure, and angles are in degrees.", "free_energies": "A free energy adds to each method's energy the zero-point and thermal terms of a rigid rotor and harmonic oscillator, with Grimme's free-rotor entropy for soft modes, at 1 mol/L. Each state is the lowest arrangement that was found for it, with no symmetry number or entropy of conformers, so values are for one bond. Changes of conformer and of hydrogen bonds, the moves of protons away from an intermediate's centre or within the reactants' and products' complexes, and a metal's uptake of water are all taken to be fast.", "barriers_and_rates": "The barrier is the largest rise in free energy along the path, from the separate reactants, their complex, or any intermediate that is reached before that rise's top. B3LYP-D4, with estimated thermal terms, judges which minima off the path are so reached. But where such a minimum seemed deep enough to raise the barrier, and its way in lay within about 30 kJ/mol of that top, ωB97M-V at 25 °C settles it for all methods. Every method's barrier is along the path that is lowest by ωB97M-V, which needn't be its own lowest. Rates are Eyring's, with no tunnelling or recrossing. The continuum is that of pure water at 25 °C at every temperature, which is a rough stand-in for a hot or concentrated bath, and its own entropy is counted in the energy. Bringing molecules together costs a gas's entropy here, so a barrier from the separate reactants probably grows too fast with temperature, by roughly 15 kJ/mol in 100 K, and these rates give no reliable activation energy."}, "known_errors": "These calculations missed their check against measurements, in every method. On 31 measured rates of molecules in water, ωB97M-V's barriers are 13 kJ/mol (17%) off on average, which is over a hundredfold in rate. It orders 49 of 53 clearly different pairs of molecules' rates rightly, but its differences are about as far off as the measured ones are large. Against 19 etch rates of Si, Ge and their compounds, each taken as one site's barrier, it's 27 kJ/mol (30%) off, and orders only 16 of 21 clear pairs rightly, so it doesn't predict selectivities. Its 22 activation energies are 30 kJ/mol (51%) too low on average. No molecule tested an oxidation, fluoride's attack on Si, or any bond of Si or Ge but Si–O, and nothing tested HfO₂, ZrO₂, a low-k film or any III–V compound but AlN. For metals, ωB97M-V's barriers are 15 kJ/mol (29%) too low on average for eight exchanges on dissolved Al and Ga. Against nine etch rates of metals' oxides they are 44 (54%) too low, and order only 8 of 14 clear pairs rightly. In our own tests, three new searches in place of the one, with an earlier and less thorough way of following them up, moved 102 barriers by 4 kJ/mol (6%) on average, 13 of them by over 10, and by at most 26. Converging and vibrating the structures again in a triple-zeta basis on every atom moved 21 smaller cases' barriers by 1.2 kJ/mol (1.4%) on average, and by at most 4. The forces leave out the grid's response. Adding it, on a finer grid, moved 34 structures' free energies by 0.3 kJ/mol on average (0.4% of a typical barrier), and by at most 3.", "separate_reactants": {"about": "The zero of every level is the cluster alone at 1 mol/L, and the etchant together with its waters at 1 mol/L, each in the continuum. Its metal has taken up no more water there, so the other levels include any that it then binds.", "cluster": {"centre": "In6", "centre's_charge": 1.62, "centre's_neighbours": [{"atoms": "In6–O5", "group": "O(Si), which leaves", "length_ang": 2.09, "bond_order": 0.47, "charge": -1.09, "hydrogen_bonds_accepted": 0}, {"atoms": "In6–O7", "group": "OH", "length_ang": 2.064, "bond_order": 0.58, "charge": -1.01, "hydrogen_bonds_accepted": 0, "angle_from_the_leaving_atom": 111}, {"atoms": "In6–O8", "group": "OH", "length_ang": 2.096, "bond_order": 0.5, "charge": -0.96, "hydrogen_bonds_accepted": 1, "angle_from_the_leaving_atom": 98}, {"atoms": "In6–O9", "group": "OH", "length_ang": 2.063, "bond_order": 0.58, "charge": -1.01, "hydrogen_bonds_accepted": 0, "angle_from_the_leaving_atom": 105}], "highest_filled_eV": -10.406, "lowest_empty_eV": 0.214}, "etchant_with_its_waters": {"molecules": "F⁻ + 3 H₂O", "highest_filled_eV": -11.043, "imaginary_modes_counted_as_real_per_cm": ["44i"]}}, "mechanism": "binding first: the metal takes a new group, beside its waters or in place of one, and the bond breaks afterwards", "lowest_path_found": [{"point": "the reactants' complex", "molecules": "InSiH₈O₈⁻ + F⁻ + 2 H₂O", "free_energy_at_25_C_kJ_per_mol": {"ωB97M-V": 14.6, "PBE0-D3(BJ)": 15.9, "r²SCAN-D4": 0.2, "LC-ωPBE-D3(BJ)": 22.3, "ωB97M-V in C-PCM": 4.9}, "energy_without_thermal_terms_by_ωB97M-V_kJ_per_mol": -76.9, "centre": "In6", "centre's_charge": 1.55, "centre's_neighbours": [{"atoms": "In6–O5", "group": "O(Si), which leaves", "length_ang": 2.12, "bond_order": 0.43, "charge": -1.07, "hydrogen_bonds_accepted": 1}, {"atoms": "In6–O7", "group": "OH", "length_ang": 2.078, "bond_order": 0.57, "charge": -1.01, "hydrogen_bonds_accepted": 0, "angle_from_the_leaving_atom": 117}, {"atoms": "In6–O8", "group": "OH", "length_ang": 2.101, "bond_order": 0.49, "charge": -0.97, "hydrogen_bonds_accepted": 1, "angle_from_the_leaving_atom": 112}, {"atoms": "In6–O9", "group": "OH", "length_ang": 2.163, "bond_order": 0.43, "charge": -0.97, "hydrogen_bonds_accepted": 1, "angle_from_the_leaving_atom": 91}, {"atoms": "In6–O11", "group": "OH₂", "length_ang": 2.31, "bond_order": 0.26, "charge": -0.76, "hydrogen_bonds_accepted": 0, "angle_from_the_leaving_atom": 90}]}, {"point": "saddle 1", "what": "Between the two ends of its descents, In6–F10 forms.", "unstable_mode_per_cm": "91i", "that_mode_mostly_changes": ["In6–F10"], "free_energy_at_25_C_kJ_per_mol": {"ωB97M-V": 27.6, "PBE0-D3(BJ)": 27.7, "r²SCAN-D4": 16.1, "LC-ωPBE-D3(BJ)": 34.8, "ωB97M-V in C-PCM": 17.6}, "energy_without_thermal_terms_by_ωB97M-V_kJ_per_mol": -57.7, "centre": "In6", "centre's_charge": 1.56, "centre's_neighbours": [{"atoms": "In6–O5", "group": "O(Si), which leaves", "length_ang": 2.079, "bond_order": 0.49, "charge": -1.08, "hydrogen_bonds_accepted": 0}, {"atoms": "In6–O7", "group": "OH", "length_ang": 2.086, "bond_order": 0.51, "charge": -0.96, "hydrogen_bonds_accepted": 1, "angle_from_the_leaving_atom": 117}, {"atoms": "In6–O8", "group": "OH", "length_ang": 2.107, "bond_order": 0.5, "charge": -0.97, "hydrogen_bonds_accepted": 1, "angle_from_the_leaving_atom": 98}, {"atoms": "In6–O9", "group": "OH", "length_ang": 2.076, "bond_order": 0.55, "charge": -0.95, "hydrogen_bonds_accepted": 1, "angle_from_the_leaving_atom": 108}, {"atoms": "In6–F10", "group": "F", "length_ang": 2.752, "bond_order": 0.12, "charge": -0.7, "hydrogen_bonds_accepted": 3, "angle_from_the_leaving_atom": 79}], "other_imaginary_modes_counted_as_real_per_cm": ["7i"]}, {"point": "intermediate 1", "what": "an intermediate with the bond whole, and a new group other than water on the metal", "molecules": "InSiH₆O₇F²⁻ + 3 H₂O", "free_energy_at_25_C_kJ_per_mol": {"ωB97M-V": 8.0, "PBE0-D3(BJ)": 11.0, "r²SCAN-D4": -6.1, "LC-ωPBE-D3(BJ)": 17.7, "ωB97M-V in C-PCM": -5.7}, "energy_without_thermal_terms_by_ωB97M-V_kJ_per_mol": -81.2, "centre": "In6", "centre's_charge": 1.55, "centre's_neighbours": [{"atoms": "In6–O5", "group": "O(Si), which leaves", "length_ang": 2.139, "bond_order": 0.41, "charge": -1.07, "hydrogen_bonds_accepted": 1}, {"atoms": "In6–O7", "group": "OH", "length_ang": 2.088, "bond_order": 0.56, "charge": -1.02, "hydrogen_bonds_accepted": 0, "angle_from_the_leaving_atom": 117}, {"atoms": "In6–O8", "group": "OH", "length_ang": 2.173, "bond_order": 0.41, "charge": -0.97, "hydrogen_bonds_accepted": 1, "angle_from_the_leaving_atom": 93}, {"atoms": "In6–O9", "group": "OH", "length_ang": 2.111, "bond_order": 0.48, "charge": -0.97, "hydrogen_bonds_accepted": 1, "angle_from_the_leaving_atom": 107}, {"atoms": "In6–F10", "group": "F", "length_ang": 2.154, "bond_order": 0.34, "charge": -0.7, "hydrogen_bonds_accepted": 1, "angle_from_the_leaving_atom": 92}]}, {"point": "saddle 2", "what": "Between the two ends of its descents, H20 moves from O13 to O5 and H24 moves from O11 to O13.", "unstable_mode_per_cm": "676i", "that_mode_mostly_changes": ["O13–H24", "O11–H24"], "free_energy_at_25_C_kJ_per_mol": {"ωB97M-V": 41.1, "PBE0-D3(BJ)": 41.8, "r²SCAN-D4": 15.3, "LC-ωPBE-D3(BJ)": 48.7, "ωB97M-V in C-PCM": 23.3}, "energy_without_thermal_terms_by_ωB97M-V_kJ_per_mol": -34.8, "centre": "In6", "centre's_charge": 1.53, "centre's_neighbours": [{"atoms": "In6–O5", "group": "OH(Si), which leaves", "length_ang": 2.473, "bond_order": 0.18, "charge": -0.92, "hydrogen_bonds_accepted": 0}, {"atoms": "In6–O7", "group": "OH", "length_ang": 2.115, "bond_order": 0.5, "charge": -1.04, "hydrogen_bonds_accepted": 0, "angle_from_the_leaving_atom": 84}, {"atoms": "In6–O8", "group": "OH", "length_ang": 2.135, "bond_order": 0.45, "charge": -0.96, "hydrogen_bonds_accepted": 1, "angle_from_the_leaving_atom": 88}, {"atoms": "In6–O9", "group": "OH", "length_ang": 2.173, "bond_order": 0.4, "charge": -0.95, "hydrogen_bonds_accepted": 1, "angle_from_the_leaving_atom": 87}, {"atoms": "In6–F10", "group": "F", "length_ang": 2.112, "bond_order": 0.39, "charge": -0.75, "hydrogen_bonds_accepted": 0, "angle_from_the_leaving_atom": 175}, {"atoms": "In6–O11", "group": "OH₂", "length_ang": 2.252, "bond_order": 0.32, "charge": -0.84, "hydrogen_bonds_accepted": 0, "angle_from_the_leaving_atom": 84}], "other_changing_bonds": [{"atoms": "O5–H20", "length_ang": 1.032, "bond_order": 0.63}, {"atoms": "O11–H24", "length_ang": 1.172, "bond_order": 0.46}, {"atoms": "O13–H20", "length_ang": 1.523, "bond_order": 0.2}, {"atoms": "O13–H24", "length_ang": 1.255, "bond_order": 0.39}]}, {"point": "intermediate 2", "what": "an intermediate with the bond whole, and a new group other than water on the metal", "molecules": "InSiH₈O₈F²⁻ + 2 H₂O", "free_energy_at_25_C_kJ_per_mol": {"ωB97M-V": 33.8, "PBE0-D3(BJ)": 38.9, "r²SCAN-D4": 15.3, "LC-ωPBE-D3(BJ)": 44.7, "ωB97M-V in C-PCM": 15.0}, "energy_without_thermal_terms_by_ωB97M-V_kJ_per_mol": -51.4, "centre": "In6", "centre's_charge": 1.52, "centre's_neighbours": [{"atoms": "In6–O5", "group": "OH(Si), which leaves", "length_ang": 2.594, "bond_order": 0.14, "charge": -0.91, "hydrogen_bonds_accepted": 0}, {"atoms": "In6–O7", "group": "OH", "length_ang": 2.143, "bond_order": 0.45, "charge": -0.96, "hydrogen_bonds_accepted": 1, "angle_from_the_leaving_atom": 84}, {"atoms": "In6–O8", "group": "OH", "length_ang": 2.171, "bond_order": 0.41, "charge": -0.96, "hydrogen_bonds_accepted": 1, "angle_from_the_leaving_atom": 85}, {"atoms": "In6–O9", "group": "OH", "length_ang": 2.168, "bond_order": 0.42, "charge": -0.96, "hydrogen_bonds_accepted": 1, "angle_from_the_leaving_atom": 81}, {"atoms": "In6–F10", "group": "F", "length_ang": 2.115, "bond_order": 0.39, "charge": -0.75, "hydrogen_bonds_accepted": 0, "angle_from_the_leaving_atom": 177}, {"atoms": "In6–O11", "group": "OH", "length_ang": 2.148, "bond_order": 0.44, "charge": -0.97, "hydrogen_bonds_accepted": 1, "angle_from_the_leaving_atom": 86}]}, {"point": "saddle 3", "what": "Between the two ends of its descents, In6–O5 breaks.", "unstable_mode_per_cm": "44i", "that_mode_mostly_changes": ["O5–In6"], "free_energy_at_25_C_kJ_per_mol": {"ωB97M-V": 39.0, "PBE0-D3(BJ)": 41.9, "r²SCAN-D4": 20.5, "LC-ωPBE-D3(BJ)": 48.7, "ωB97M-V in C-PCM": 20.6}, "energy_without_thermal_terms_by_ωB97M-V_kJ_per_mol": -47.8, "centre": "In6", "centre's_charge": 1.53, "centre's_neighbours": [{"atoms": "In6–O5", "group": "OH(Si), which leaves", "length_ang": 3.064, "bond_order": 0.07, "charge": -0.93, "hydrogen_bonds_accepted": 0}, {"atoms": "In6–O7", "group": "OH", "length_ang": 2.135, "bond_order": 0.46, "charge": -0.95, "hydrogen_bonds_accepted": 1, "angle_from_the_leaving_atom": 79}, {"atoms": "In6–O8", "group": "OH", "length_ang": 2.155, "bond_order": 0.44, "charge": -0.95, "hydrogen_bonds_accepted": 1, "angle_from_the_leaving_atom": 76}, {"atoms": "In6–O9", "group": "OH", "length_ang": 2.159, "bond_order": 0.43, "charge": -0.95, "hydrogen_bonds_accepted": 1, "angle_from_the_leaving_atom": 84}, {"atoms": "In6–F10", "group": "F", "length_ang": 2.098, "bond_order": 0.41, "charge": -0.75, "hydrogen_bonds_accepted": 0, "angle_from_the_leaving_atom": 174}, {"atoms": "In6–O11", "group": "OH", "length_ang": 2.139, "bond_order": 0.45, "charge": -0.97, "hydrogen_bonds_accepted": 1, "angle_from_the_leaving_atom": 84}]}, {"point": "the products' complex", "molecules": "InH₄O₄F²⁻ + SiH₄O₄ + 2 H₂O", "free_energy_at_25_C_kJ_per_mol": {"ωB97M-V": 21.4, "PBE0-D3(BJ)": 21.2, "r²SCAN-D4": 2.1, "LC-ωPBE-D3(BJ)": 29.9, "ωB97M-V in C-PCM": 8.2}, "energy_without_thermal_terms_by_ωB97M-V_kJ_per_mol": -66.2, "centre": "In6", "centre's_charge": 1.55, "centre's_neighbours": [{"atoms": "In6–O5", "group": "OH(Si), which leaves", "length_ang": 4.809, "bond_order": 0, "charge": -0.96, "hydrogen_bonds_accepted": 0}, {"atoms": "In6–O7", "group": "OH", "length_ang": 2.136, "bond_order": 0.44, "charge": -0.95, "hydrogen_bonds_accepted": 1}, {"atoms": "In6–O8", "group": "OH", "length_ang": 2.117, "bond_order": 0.47, "charge": -0.96, "hydrogen_bonds_accepted": 1}, {"atoms": "In6–O9", "group": "OH", "length_ang": 2.164, "bond_order": 0.41, "charge": -0.96, "hydrogen_bonds_accepted": 1}, {"atoms": "In6–F10", "group": "F", "length_ang": 2.161, "bond_order": 0.34, "charge": -0.71, "hydrogen_bonds_accepted": 1}, {"atoms": "In6–O11", "group": "OH", "length_ang": 2.089, "bond_order": 0.55, "charge": -1.02, "hydrogen_bonds_accepted": 0}]}], "barrier": {"at_25_C_kJ_per_mol": {"ωB97M-V": 41.1, "PBE0-D3(BJ)": 41.9, "r²SCAN-D4": 26.6, "LC-ωPBE-D3(BJ)": 48.7, "ωB97M-V in C-PCM": 29.0}, "range_over_the_methods_kJ_per_mol": 22.1, "that_range_as_percent_of_ωB97M-V's_barrier": 54, "by_ωB97M-V_it_runs": "from the separate reactants to saddle 2", "its_parts_by_ωB97M-V_kJ_per_mol": {"energy_in_a_vacuum": 174.0, "the_continuum": -208.8, "zero_point_energy": 3.7, "thermal_enthalpy": -10.7, "minus_T_times_entropy": 82.9}, "the_same_rise_by_the_structures'_B3LYP-D4_kJ_per_mol": 33.7}, "rates": [{"celsius": 25, "barrier_by_ωB97M-V_kJ_per_mol": 41.1, "log10_of_the_rate_per_second_with_1_mol_per_L_of_etchant": {"ωB97M-V": 5.6, "PBE0-D3(BJ)": 5.4, "r²SCAN-D4": 8.1, "LC-ωPBE-D3(BJ)": 4.3, "ωB97M-V in C-PCM": 7.7}}, {"celsius": 80, "barrier_by_ωB97M-V_kJ_per_mol": 55.0, "log10_of_the_rate_per_second_with_1_mol_per_L_of_etchant": {"ωB97M-V": 4.7, "PBE0-D3(BJ)": 4.6, "r²SCAN-D4": 7.8, "LC-ωPBE-D3(BJ)": 3.6, "ωB97M-V in C-PCM": 7.4}}], "another_path": {"mechanism": "binding first: the metal takes a new group, beside its waters or in place of one, and the bond breaks afterwards", "points": ["the reactants' complex", "saddle 1", "intermediate 1", {"point": "saddle 4", "what": "Between the two ends of its descents, In6–O5 breaks, H20 moves from O13 to O5 and H24 moves from O11 to O13.", "unstable_mode_per_cm": "641i", "that_mode_mostly_changes": ["O13–H24", "O11–H24"], "free_energy_at_25_C_kJ_per_mol": {"ωB97M-V": 44.5, "PBE0-D3(BJ)": 44.0, "r²SCAN-D4": 18.3, "LC-ωPBE-D3(BJ)": 50.7, "ωB97M-V in C-PCM": 25.7}, "energy_without_thermal_terms_by_ωB97M-V_kJ_per_mol": -29.7, "centre": "In6", "centre's_charge": 1.54, "centre's_neighbours": [{"atoms": "In6–O5", "group": "OH(Si), which leaves", "length_ang": 2.548, "bond_order": 0.16, "charge": -0.93, "hydrogen_bonds_accepted": 1}, {"atoms": "In6–O7", "group": "OH", "length_ang": 2.126, "bond_order": 0.47, "charge": -0.97, "hydrogen_bonds_accepted": 1, "angle_from_the_leaving_atom": 89}, {"atoms": "In6–O8", "group": "OH", "length_ang": 2.148, "bond_order": 0.44, "charge": -0.96, "hydrogen_bonds_accepted": 1, "angle_from_the_leaving_atom": 83}, {"atoms": "In6–O9", "group": "OH", "length_ang": 2.153, "bond_order": 0.43, "charge": -0.96, "hydrogen_bonds_accepted": 1, "angle_from_the_leaving_atom": 84}, {"atoms": "In6–F10", "group": "F", "length_ang": 2.111, "bond_order": 0.4, "charge": -0.75, "hydrogen_bonds_accepted": 0, "angle_from_the_leaving_atom": 174}, {"atoms": "In6–O11", "group": "OH₂", "length_ang": 2.245, "bond_order": 0.32, "charge": -0.83, "hydrogen_bonds_accepted": 0, "angle_from_the_leaving_atom": 82}], "other_changing_bonds": [{"atoms": "O5–H20", "length_ang": 1.08, "bond_order": 0.56}, {"atoms": "O11–H24", "length_ang": 1.148, "bond_order": 0.49}, {"atoms": "O13–H20", "length_ang": 1.394, "bond_order": 0.28}, {"atoms": "O13–H24", "length_ang": 1.288, "bond_order": 0.36}]}, "the products' complex"], "barrier_at_25_C_kJ_per_mol": {"ωB97M-V": 44.5, "PBE0-D3(BJ)": 44.0, "r²SCAN-D4": 24.4, "LC-ωPBE-D3(BJ)": 50.7, "ωB97M-V in C-PCM": 31.4}}, "net_reaction": {"about": "That bond's reaction with the neutral reagent, between separate molecules in the continuum with no explicit water, each at 1 mol/L but for water, which is pure. Against eight measured equilibria, ωB97M-V's net reactions are 28 kJ/mol (109%) too favourable for the four in which HF replaces a borate's OH, and 6 (47%) off on average for the rest. Against the NBS tables (Wagman et al., J. Phys. Chem. Ref. Data 11, Suppl. 2, 1982), ωB97M-V in SMD hydrates a lone HF 14 kJ/mol (43%) too weakly, and a water 4 kJ/mol (16%) too strongly, which by itself makes the side with HF too high.", "smiles": "F + O[Si](O)(O)[O][In-]([OH])([OH])[OH] >> O[Si](O)(O)O + [OH][In-]([OH])([OH])[F]", "free_energy_at_25_C_kJ_per_mol": {"ωB97M-V": -29.1, "PBE0-D3(BJ)": -26.5, "r²SCAN-D4": -28.4, "LC-ωPBE-D3(BJ)": -30.5, "CCSD(T)": -24.5, "ωB97M-V in C-PCM": -27.0}, "energy_without_thermal_terms_by_ωB97M-V_kJ_per_mol": -12.7}, "other_saddles_or_held_points": {"about": "These are the structures' own B3LYP-D4 energies, with no thermal terms, above the reactants' complex. None is on the paths above.", "list": [{"between": ["the reactants' complex", "intermediate 2"], "is_a_saddle": true, "energy_kJ_per_mol": 51.4, "changing_bonds_ang": ["In–F 2.89"]}]}, "starts_in_the_search": 10100, "doubts": ["With a charge of -2, the continuum's errors are likely to be much larger than usual."], "series": ["[M(OH)₃–OSi(OH)₃]⁻, in which what changes is the element M", "[In(OH)₃–OSi(OH)₃]⁻ with each etchant"], "structures_ang": {"the separate cluster": ["O 1.597 2.347 1.459", "Si 1.015 1.554 0.130", "O -0.502 2.087 -0.221", "O 2.081 2.113 -1.004", "O 1.033 -0.043 0.291", "In -0.517 -1.424 0.043", "O -0.209 -2.607 -1.619", "O -2.069 -0.060 -0.303", "O -0.639 -2.397 1.858", "H 1.148 2.174 2.299", "H -1.187 1.357 -0.302", "H 1.945 1.813 -1.915", "H 0.020 -3.505 -1.333", "H -2.497 -0.241 -1.154", "H -1.220 -3.168 1.772"], "the reactants' complex": ["O 1.149 -1.865 2.099", "Si -0.341 -1.426 1.568", "O -0.949 -0.159 2.427", "O -1.302 -2.724 1.930", "O -0.299 -1.082 -0.010", "In 1.292 -0.092 -1.003", "O 1.827 -0.789 -2.887", "O 1.703 1.775 -0.132", "O 2.753 -1.197 0.147", "F -2.129 2.152 -0.928", "O -0.226 1.146 -2.228", "O -0.609 2.219 1.217", "O -2.842 -0.416 -0.827", "H 1.871 -1.639 1.425", "H -0.839 0.739 2.003", "H -2.258 -2.571 1.935", "H 2.519 -1.457 -2.772", "H 2.440 1.664 0.489", "H 3.488 -0.614 0.387", "H -0.993 1.570 -1.709", "H -0.643 0.601 -2.913", "H 0.278 2.103 0.778", "H -1.241 2.231 0.450", "H -1.938 -0.731 -0.582", "H -2.713 0.562 -0.865"], "saddle 1": ["O -3.448 -0.028 1.071", "Si -1.893 -0.398 0.658", "O -1.205 -1.023 2.029", "O -2.007 -1.547 -0.506", "O -1.077 0.883 0.127", "In 0.872 0.929 -0.595", "O 1.926 -0.872 -0.612", "O 1.771 1.902 1.044", "O 0.921 2.256 -2.190", "F -0.242 -0.979 -2.235", "O 1.190 -2.166 1.583", "O -0.631 0.920 -4.001", "O 0.407 1.100 3.252", "H -3.583 0.528 1.852", "H -0.341 -1.502 1.893", "H -1.345 -1.385 -1.253", "H 1.426 -1.338 -1.308", "H 2.706 1.654 1.102", "H 1.841 2.411 -2.455", "H 1.498 -1.699 0.745", "H 1.126 -3.103 1.342", "H -0.576 0.116 -3.425", "H -0.068 1.544 -3.480", "H -0.194 0.410 2.910", "H 0.925 1.389 2.453"], "intermediate 1": ["O -2.078 -1.531 -0.434", "Si -0.709 -1.857 0.417", "O -1.316 -2.621 1.756", "O 0.269 -2.909 -0.380", "O 0.102 -0.505 0.772", "In 1.648 0.364 -0.425", "O 3.452 0.826 0.519", "O 2.395 -1.581 -1.044", "O 0.846 0.684 -2.352", "F 0.981 2.360 0.034", "O -1.807 0.719 -1.902", "O -1.449 1.001 2.360", "O -1.621 2.667 0.103", "H -2.026 -0.714 -1.004", "H -0.675 -3.069 2.325", "H 1.151 -2.486 -0.664", "H 3.381 1.724 0.877", "H 3.159 -1.820 -0.500", "H 1.097 -0.064 -2.915", "H -0.833 0.688 -2.130", "H -1.855 1.424 -1.214", "H -0.901 1.438 3.028", "H -0.811 0.462 1.813", "H -1.769 2.167 0.935", "H -0.631 2.634 0.025"], "saddle 2": ["O -1.385 0.922 2.253", "Si 0.210 0.932 1.907", "O 1.058 -0.292 2.551", "O 0.724 2.357 2.561", "O 0.435 0.865 0.277", "In 0.880 -1.210 -0.994", "O 2.570 -0.153 -1.701", "O -0.979 -1.959 -0.259", "O 1.844 -1.957 0.805", "F 1.295 -2.866 -2.237", "O -0.368 -0.214 -2.582", "O -2.760 -0.056 0.179", "O -1.296 1.676 -1.388", "H -1.979 0.537 1.545", "H 1.411 -1.002 1.880", "H 1.680 2.479 2.650", "H 2.670 0.639 -1.154", "H -0.815 -2.447 0.561", "H 2.803 -1.872 0.699", "H -0.241 1.340 -0.342", "H -1.104 -0.796 -2.825", "H -2.120 -0.815 0.004", "H -2.452 0.646 -0.439", "H -0.851 0.732 -2.086", "H -1.231 2.515 -1.865"], "intermediate 2": ["O -1.262 -1.074 2.499", "Si -0.101 0.064 2.358", "O 1.414 -0.492 2.582", "O -0.482 1.190 3.488", "O -0.092 0.650 0.816", "In 0.396 -1.190 -0.947", "O 1.256 0.423 -2.065", "O -0.678 -2.491 0.420", "O 2.146 -1.453 0.305", "F 0.895 -2.717 -2.323", "O -1.499 -0.654 -1.806", "O 0.103 2.783 -2.049", "O -2.030 1.654 -0.670", "H -1.144 -1.728 1.721", "H 1.804 -0.884 1.716", "H 0.146 1.913 3.635", "H 2.185 0.528 -1.811", "H -0.076 -3.186 0.723", "H 2.886 -0.953 -0.070", "H -0.896 1.086 0.409", "H -2.139 -1.340 -1.566", "H -0.055 3.018 -2.974", "H 0.565 1.882 -2.078", "H -1.949 0.762 -1.137", "H -1.393 2.211 -1.174"], "saddle 3": ["O -2.189 -1.792 -0.140", "Si -1.696 -1.135 1.275", "O -3.006 -0.990 2.259", "O -0.635 -2.052 2.105", "O -0.928 0.285 0.992", "In 1.387 -0.595 -0.811", "O 2.179 1.210 0.012", "O 1.694 -1.704 1.011", "O 0.027 -2.156 -1.420", "F 3.077 -1.242 -1.872", "O 0.432 0.631 -2.280", "O 0.760 3.408 0.297", "O -1.333 2.058 -0.947", "H -1.378 -1.973 -0.738", "H -3.834 -0.672 1.871", "H 0.316 -1.957 1.744", "H 2.616 1.015 0.854", "H 2.266 -1.193 1.604", "H 0.356 -3.002 -1.082", "H -1.217 0.921 0.279", "H -0.002 0.044 -2.916", "H 1.326 2.578 0.188", "H 1.210 4.092 -0.220", "H -0.714 1.523 -1.537", "H -0.715 2.700 -0.528"], "the products' complex": ["O -1.197 -2.782 -2.598", "Si -0.896 -1.460 -1.655", "O -0.012 -0.409 -2.527", "O -0.128 -1.881 -0.275", "O -2.409 -0.936 -1.320", "In 1.362 1.350 0.598", "O 1.992 -0.689 0.498", "O -0.552 2.225 0.374", "O 1.540 1.398 -1.558", "F 0.742 0.895 2.618", "O 2.889 2.681 1.106", "O -2.600 0.626 0.845", "O -0.980 -1.120 2.337", "H -0.432 -3.204 -3.015", "H 0.604 0.300 -2.112", "H 0.762 -1.432 -0.012", "H 2.127 -1.018 1.399", "H -0.625 2.548 -0.537", "H 2.439 1.141 -1.812", "H 2.983 2.711 2.070", "H -1.848 1.271 0.660", "H -2.517 -0.337 -0.527", "H -2.196 0.003 1.490", "H -0.729 -1.485 1.462", "H -0.320 -0.397 2.493"], "saddle 4": ["O -2.029 -0.297 1.978", "Si -0.605 0.507 2.003", "O 0.622 -0.334 2.677", "O -0.915 1.850 2.896", "O -0.139 0.821 0.461", "In 0.306 -1.282 -0.908", "O 1.946 -0.299 -1.836", "O -1.482 -1.972 0.065", "O 1.512 -1.857 0.780", "F 0.471 -3.031 -2.077", "O -1.043 -0.239 -2.369", "O 2.433 1.754 -0.201", "O -1.602 1.839 -1.242", "H -1.961 -1.015 1.261", "H 1.063 -0.960 2.000", "H -0.168 2.415 3.143", "H 1.677 0.002 -2.716", "H -1.307 -2.846 0.444", "H 2.442 -1.678 0.572", "H -0.788 1.350 -0.221", "H -1.861 -0.748 -2.480", "H 1.566 1.646 0.238", "H 2.367 1.024 -0.879", "H -1.347 0.769 -1.910", "H -1.158 2.580 -1.679"]}, "run_times": ["search by a learned potential (OrbMol-v2) plus a model of solvation (25 atoms): 705 s on 32 vCPUs (AMD EPYC).", "convergence of saddles, with the descents to their ends, by B3LYP-D4 in C-PCM water, in PySCF, 5 runs (25 atoms): 470 to 859 s each on 8 vCPUs (AMD EPYC, Intel Xeon).", "relaxation of the lowest candidates by B3LYP-D4 in C-PCM water, in PySCF, 6 runs (15 to 25 atoms): 115 to 586 s each on 8 vCPUs (AMD EPYC, Intel Xeon).", "search by a learned potential (OrbMol-v2) plus a model of solvation, 5 runs (10 to 25 atoms): 97 to 1,681 s each on 16 vCPUs (AMD EPYC, Intel Xeon).", "vibrations by B3LYP-D4 in C-PCM water, in PySCF, 9 runs (15 to 25 atoms): 254 to 1,175 s each on 16 vCPUs (AMD EPYC, Intel Xeon).", "def2-TZVPD single points in PySCF, in four functionals in SMD water, and in ωB97M-V also in C-PCM and a vacuum, 9 runs (25 atoms): 559 to 929 s each on 8 vCPUs (AMD EPYC, Intel Xeon).", "relaxation of the lowest candidates by B3LYP-D4 in C-PCM water, in PySCF, 4 runs (2 to 10 atoms): 12 to 167 s each on 4 vCPUs (AMD EPYC, Intel Xeon).", "vibrations by B3LYP-D4 in C-PCM water, in PySCF, 4 runs (2 to 10 atoms): 7 to 101 s each on 4 vCPUs (AMD EPYC, Intel Xeon).", "search by a learned potential (OrbMol-v2) plus a model of solvation, 3 runs (2 to 9 atoms): 11 to 211 s each on 4 vCPUs (AMD EPYC, Intel Xeon).", "def2-TZVPD single points in PySCF, in four functionals in SMD water, and in ωB97M-V also in C-PCM and a vacuum, 5 runs (2 to 15 atoms): 11 to 323 s each on 4 vCPUs (AMD EPYC, Intel Xeon)."]}